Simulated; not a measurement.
{"film": "amorphous GeO₂", "gas": "O₂", "method": "Plane-wave PAW DFT in VASP 6.6.1, at Γ, in fixed periodic cells with one neutral molecule or atom of the gas. The learned potential PET-MAD-S 1.6, with D3, proposed the sites and paths, and chose the optimiser's steps. It knows no spin, so it was shown N₂ in place of O₂. The search can therefore miss places where O₂ takes an electron from the film or reacts with it. Any structure here was then relaxed on r²SCAN+rVV10's own forces, with a cutoff of 400 eV and VASP's standard PAW datasets for most non-metals. Those settings also gave the vibrations, and leave multiple bonds such as N₂'s about 1% too long. Energies are single points at those structures, with more accurate datasets and a cutoff of 600 eV, in r²SCAN+rVV10, rev-vdW-DF2, PBE0-D3(BJ) and r²SCAN. The last lacks long-range dispersion, and any of them may prefer another site or path than the first's. O₂ is held in its triplet. Energies have no zero-point or thermal term, unless they say so.", "cells": "The film is modelled by 6 periodic cells, with no surface, which were chosen from 11 for a low energy and a wide gap. First the learned potential PET-MAD-S 1.6 quenched them from the melt at a median of about 60 K/ps, with springs to keep hot anions from pairing. r²SCAN, in an earlier build of our DFT code, then aged each by keeping whichever of over 100 local disturbances lowered it, and r²SCAN+rVV10 relaxed it to zero stress. This case tried 5 of them, with their atoms relaxed again in VASP.", "check_against_measurements": "This case has no verdict of its own. r²SCAN+rVV10's medians, with zero-point energy, were compared with measurements by marks that were set beforehand. For He, Ne, H₂, O₂, Ar and N₂ in plain, melt-quenched amorphous SiO₂ they're 0.07 eV from silica glass's heats of solution on average, and five bind too strongly. That passes the mark of 0.1 eV, but is 64% of their mean size, so it shows little more than that they're small. SiO₂ of ordinary density that was built by bond switching does the same.", "known_errors": "These are in r²SCAN+rVV10, with percentages of the values' mean size. A case's cells scatter by 0.12 eV (33%) on average, as a standard deviation, so a median of five is itself rough. In cells of 22 films, nearly all of light elements, eight k-points, relaxing at the final settings, or single points in a second code (our DFT code) each moved the value by at most 0.006 eV (under 2%) on average, as did eight copies of the cell with one molecule, in the learned potential. A harder search from another seed found a site more than 0.05 eV lower in 1 of 30 cells, by 0.38 eV (57% of that one).", "film_alone": {"atoms_in_a_cell": {"Ge": 36, "O": 72}, "density_g_per_cm3": 3.62, "median_gap_at_Γ_eV": {"r²SCAN+rVV10": 3.68, "rev-vdW-DF2": 3.05, "PBE0-D3(BJ)": 5.77, "r²SCAN": 3.72}}, "definitions": "A cell's energy of solution is that of moving one molecule or atom from the vacuum to the lowest site found in that cell, and is negative where it binds. The gas has to stay whole, with no new covalent bond, though it may bind to a metal's ion, and H₂O, NH₃, HF and H₂ to any cation. The potential relaxed it from dozens of starts in each cell, and r²SCAN+rVV10 from the lowest few of those. A real film also has rare sites that cells so small lack, which could hold the first of a gas more tightly. The gas's vibrations are harmonic, with the film held. One whose force constant is negative or under 0.05 eV/Å² is listed as soft, and is raised to that wherever it's used. The film's strain energy is that of its atoms as they stand, with the gas taken away, minus the relaxed film's. Two of the film's atoms count as bonded up to 0.33 Å beyond their covalent radii's sum, but not a metal to a metal, Si or Ge, nor two cations that only share an edge. A bond is listed as broken or made only if their distance also changes by more than 0.5 Å.", "cells_with_a_value": 5, "free_gas_in_r²SCAN+rVV10": {"bonds_Å": [1.224], "wavenumbers_per_cm": [1640]}, "median_energy_of_solution_eV": {"r²SCAN+rVV10": -0.3, "rev-vdW-DF2": -0.22, "PBE0-D3(BJ)": -0.19, "r²SCAN": -0.08}, "methods_with_dispersion_agree": {"on_the_sign": true, "spread_eV": 0.11, "as_a_percent_of_r²SCAN+rVV10's": 37}, "r²SCAN+rVV10's_median_with_the_gas's_zero-point_energy_eV": -0.27, "by_cell": {"cell 1": {"energy_above_the_free_gas_eV": {"r²SCAN+rVV10": -0.28, "rev-vdW-DF2": -0.24, "PBE0-D3(BJ)": -0.2, "r²SCAN": -0.1}, "r²SCAN+rVV10": {"zero-point_energy_above_the_free_gas's_eV": 0.02, "gas's_wavenumbers_per_cm": [30, 40, 50, 60, 80, 1640], "gas's_bonds_Å": [1.224], "nearest_contacts_Å": "O···O 3.14, O···O 3.16, O···O 3.25, O···O 3.29, O···O 3.35, O···O 3.38", "gas's_Bader_charge": -0.01, "gas's_share_of_its_free_spin": 0.99, "from_its_centre_to_the_untouched_film's_nearest_atom_Å": 3.22, "film's_largest_move_Å": "O 0.05", "film's_strain_energy_eV": 0.0, "film's_bonds_changed": "none", "gas's_atoms_from_its_centre_Å": "O 0.00 -0.51 0.34; O 0.00 0.51 -0.34", "film's_atoms_within_4_Å_of_that_centre": "O -2.44 -1.31 -1.66; O 1.84 -1.44 -2.23; O 0.34 1.94 2.70; O -0.98 -0.43 3.34; O -3.20 0.15 1.60; O 0.19 -3.53 1.16; O 2.46 1.42 -2.41; O -0.35 -3.31 -1.71; Ge -2.47 -1.03 2.68; O 2.92 2.15 1.22; Ge 2.10 1.84 2.72; O 2.51 0.17 3.05"}}, "cell 2": {"energy_above_the_free_gas_eV": {"r²SCAN+rVV10": -0.28, "rev-vdW-DF2": -0.22, "PBE0-D3(BJ)": -0.19, "r²SCAN": -0.08}, "r²SCAN+rVV10": {"zero-point_energy_above_the_free_gas's_eV": 0.02, "gas's_wavenumbers_per_cm": ["soft", 40, 60, 80, 100, 1640], "gas's_bonds_Å": [1.224], "nearest_contacts_Å": "O···O 2.93, O···O 2.94, O···O 3.09, O···O 3.11, O···O 3.20, O···Ge 3.34", "gas's_Bader_charge": -0.02, "gas's_share_of_its_free_spin": 0.99, "from_its_centre_to_the_untouched_film's_nearest_atom_Å": 3.07, "film's_largest_move_Å": "O 0.05", "film's_strain_energy_eV": 0.01, "film's_bonds_changed": "none", "gas's_atoms_from_its_centre_Å": "O 0.43 -0.10 -0.42; O -0.43 0.10 0.42", "film's_atoms_within_4_Å_of_that_centre": "O 1.95 2.01 1.29; O -1.64 0.16 -2.71; O -1.98 -2.42 -1.16; O -3.24 -0.25 1.21; O 2.64 -0.66 -2.26; O 0.74 -2.89 -1.96; O -0.54 3.32 1.33; O 0.78 1.51 -3.45; O -0.27 -2.86 2.61; Ge 1.55 -1.79 -3.07; O 3.78 0.00 0.91"}}, "cell 3": {"energy_above_the_free_gas_eV": {"r²SCAN+rVV10": -0.3, "rev-vdW-DF2": -0.21, "PBE0-D3(BJ)": -0.15, "r²SCAN": -0.06}, "r²SCAN+rVV10": {"zero-point_energy_above_the_free_gas's_eV": 0.03, "gas's_wavenumbers_per_cm": ["soft", 70, 90, 100, 130, 1640], "gas's_bonds_Å": [1.223], "nearest_contacts_Å": "O···O 2.87, O···O 2.88, O···O 2.94, O···O 2.96, O···O 3.07, O···O 3.10", "gas's_Bader_charge": -0.01, "gas's_share_of_its_free_spin": 0.99, "from_its_centre_to_the_untouched_film's_nearest_atom_Å": 2.76, "film's_largest_move_Å": "O 0.14", "film's_strain_energy_eV": 0.01, "film's_bonds_changed": "none", "gas's_atoms_from_its_centre_Å": "O -0.34 0.09 0.50; O 0.34 -0.09 -0.50", "film's_atoms_within_4_Å_of_that_centre": "O 2.35 1.05 1.21; O -1.46 -2.36 -1.00; O -2.59 2.12 0.02; O 0.42 1.46 -3.02; O -2.20 -0.30 2.66; O 3.24 -1.18 -0.46; O 0.14 -3.20 1.37; O -0.33 3.51 -0.12; Ge -0.31 -2.75 -2.26; O -3.47 -1.10 0.19; O -0.05 -1.42 -3.37; O 1.17 -3.19 -1.40; Ge 3.69 0.31 0.35; Ge 1.04 -0.06 -3.69; O 2.59 -0.42 -2.93; O 0.88 1.63 3.50"}}, "cell 4": {"energy_above_the_free_gas_eV": {"r²SCAN+rVV10": -0.3, "rev-vdW-DF2": -0.21, "PBE0-D3(BJ)": -0.18, "r²SCAN": -0.08}, "r²SCAN+rVV10": {"zero-point_energy_above_the_free_gas's_eV": 0.02, "gas's_wavenumbers_per_cm": [40, 60, 80, 90, 100, 1630], "gas's_bonds_Å": [1.225], "nearest_contacts_Å": "O···O 2.95, O···O 2.99, O···O 3.14, O···O 3.16, O···O 3.17, O···O 3.18", "gas's_Bader_charge": -0.02, "gas's_share_of_its_free_spin": 0.99, "from_its_centre_to_the_untouched_film's_nearest_atom_Å": 2.96, "film's_largest_move_Å": "O 0.05", "film's_strain_energy_eV": 0.0, "film's_bonds_changed": "none", "gas's_atoms_from_its_centre_Å": "O 0.53 -0.29 0.11; O -0.53 0.29 -0.11", "film's_atoms_within_4_Å_of_that_centre": "O -1.05 -1.90 2.08; O 0.54 2.18 2.22; O 1.10 -0.75 -2.94; O 1.19 1.97 -2.33; O -1.67 1.32 -2.63; O 2.89 1.78 0.46; Ge -0.45 2.56 -2.44; O 0.97 -3.12 -1.43; O 0.98 -0.29 3.46; O -0.77 3.45 -0.97; O -2.31 -2.86 -0.25; O 2.32 -2.72 1.08; Ge 2.06 2.81 1.65; Ge -1.48 -3.36 1.21; Ge 2.00 0.71 -3.26; Ge -0.08 -1.70 3.53; Ge 0.34 1.33 3.74"}}, "cell 5": {"energy_above_the_free_gas_eV": {"r²SCAN+rVV10": -0.35, "rev-vdW-DF2": -0.27, "PBE0-D3(BJ)": -0.24, "r²SCAN": -0.13}, "r²SCAN+rVV10": {"zero-point_energy_above_the_free_gas's_eV": 0.02, "gas's_wavenumbers_per_cm": [50, 60, 60, 70, 90, 1630], "gas's_bonds_Å": [1.224], "nearest_contacts_Å": "O···O 3.05, O···O 3.10, O···O 3.12, O···O 3.20, O···O 3.21, O···O 3.25", "gas's_Bader_charge": -0.01, "gas's_share_of_its_free_spin": 0.99, "from_its_centre_to_the_untouched_film's_nearest_atom_Å": 3.15, "film's_largest_move_Å": "O 0.05", "film's_strain_energy_eV": 0.0, "film's_bonds_changed": "none", "gas's_atoms_from_its_centre_Å": "O 0.36 -0.35 0.35; O -0.36 0.35 -0.35", "film's_atoms_within_4_Å_of_that_centre": "O -1.32 -2.10 -2.01; O 2.09 2.30 -1.03; O 1.45 -2.16 -2.08; O -0.65 0.57 3.30; O -2.90 1.41 1.44; O -1.91 2.96 -0.63; O -0.97 -2.30 2.67; O 3.66 0.37 0.29; O 1.80 -2.48 2.08; O -1.94 0.63 -3.20; Ge -2.46 -0.99 -2.73; O 0.72 -0.01 -3.74; O 0.03 -3.83 0.37; Ge 3.45 1.20 -1.25; Ge 2.08 -0.95 -3.19; Ge 0.27 -3.38 2.03; O -0.03 2.77 -2.88"}}}, "run_times": ["r²SCAN+rVV10 relaxation and vibrations of the free gas, in VASP (2 atoms): 442 s on 16 vCPUs (AMD EPYC).", "single points in r²SCAN+rVV10, then rev-vdW-DF2, then r²SCAN, then PBE0-D3(BJ), in VASP, 16 runs (2 to 110 atoms): 340 to 10,411 s each on 16 vCPUs (AMD EPYC, Intel Xeon).", "r²SCAN+rVV10 relaxation of the film alone, in VASP, 10 runs (108 atoms): 609 to 3,417 s each on 16 vCPUs (AMD EPYC, Intel Xeon).", "the search for sites and paths with the learned potential PET-MAD-S 1.6, 5 runs (110 atoms): 1,817 to 6,050 s each on 16 vCPUs (AMD EPYC, Intel Xeon).", "r²SCAN+rVV10 relaxation of the gas at a site, in VASP, 18 runs (110 atoms): 824 to 3,858 s each on 16 vCPUs (AMD EPYC, Intel Xeon).", "r²SCAN+rVV10 search for the saddle at a top, in VASP, 16 runs (110 atoms): 1,545 to 10,634 s each on 16 vCPUs (AMD EPYC, Intel Xeon).", "r²SCAN+rVV10 relaxations from both sides of the highest top, in VASP, 5 runs (110 atoms): 3,041 to 9,069 s each on 16 vCPUs (AMD EPYC).", "single points in r²SCAN+rVV10, in VASP, 10 runs (108 atoms): 447 to 1,005 s each on 16 vCPUs (AMD EPYC, Intel Xeon).", "r²SCAN+rVV10 vibrations of the gas in the held film, in VASP, 10 runs (110 atoms): 2,219 to 4,521 s each on 16 vCPUs (AMD EPYC, Intel Xeon)."]}